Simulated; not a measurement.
{"subject": "a clean grain boundary", "material": "Mo (bcc)", "boundary": "Σ73 (1 1 12)[1-10] symmetric tilt boundary", "method": "Plane-wave PAW DFT in our DFT code, at 0 K, without vibrations or spin–orbit coupling. The cell is a periodic bicrystal of 192 atoms, with two equivalent boundaries about 13 Å apart. r²SCAN relaxed its atoms (to 0.01 eV/Å, from a shaken start in place of the program's test for saddles) and its third vector, with the other two held at r²SCAN's bulk lattice. The boundary's energy is the bicrystal's excess over the perfect crystal, on the same k-points in the plane. The work of separation is the energy to part one boundary into two faces in the same repeat, so it has no plastic work and no larger reconstruction. The faces are as the cut leaves them, and may keep part of the boundary. r²SCAN relaxed the faces on a coarser mesh, and their energy is on the bicrystal's. The values in PBEsol and RPBE are single points on r²SCAN's structures, scaled evenly to each method's own bulk volume. The bicrystal's mesh has 30 k-points, a Gaussian smearing of 0.15 eV is extrapolated to none, and the smooth cutoff's middle is 450 eV in r²SCAN, 450 eV in PBEsol and 450 eV in RPBE. The search for lower electronic states was on for these energies.", "search": "Potentials only proposed the structures. 1,787 trials, many with annealing, varied the grains' slide and the boundary's number of atoms, in repeats of up to 2 coincidence cells. Most ran on the learned potential NEP89, and the learned potential PET-MAD ranked the best. The first two searches, which were independent, ended on the same energy. r²SCAN relaxed 6 candidates, and this is the lowest that ended soundly, or the simplest within 0.003 J/m² plus 0.7% of it. The cut is the weakest that the potential found among 130 flat and wavy ones, with the two weakest compared in r²SCAN.", "lab_check": "This sort missed its lab check, of clean boundaries in metals. The median of three of our higher-energy boundaries stood for a polycrystal. The energies were measured hot, and ours are at 0 K. Works of separation are unchecked.", "our_tests": "These are of samples from all our crystals. Of 62 boundaries searched again, about three times as long and from other seeds, 4 fell by 3 to 5% in energy and no other by over 1%. In 30, grains 1.7 times as thick changed the energy by 1.3% on average (at most 6.5%), and the excess volume by 0.03 Å (10% of its mean). Relaxing 13 again, with no symmetry and the program's own tolerances and test for saddles, left 12 within 0.5%, while one grain of the other transformed. On six, VASP's r²SCAN was within 3% of our DFT code's in the work of separation, and in the energy within 4%, or 0.003 J/m² for a twin of 0.02.", "doubts": ["Some of these results are doubtful; see the notes after them."], "geometry": {"relation": "The upper grain is the lower one turned by 180° about the boundary's normal.", "disorientation_deg": 13.4, "lower_grain's_directions": {"x": "[1-10]", "y": "[66-1]"}, "r²SCAN_lattice_constants_A": [3.151, 3.151, 3.151], "in_series": ["symmetric tilt about [1-10], at 13.4° (the tilt angle, which is 0° on (001))"]}, "boundary_energy_J_m2": {"r²SCAN": 1.631, "PBEsol": 1.596, "RPBE": 1.465}, "work_of_separation_J_m2": {"r²SCAN": 5.32, "PBEsol": 5.59, "RPBE": 4.59}, "agreement": "The methods agree on the sign of the boundary's energy, and span 10% of r²SCAN's value. The methods agree on the sign of the work of separation, and span 19% of r²SCAN's value.", "r²SCAN_form": {"about": "A bond joins atoms within 3.8 Å. An atom is disturbed if its nearest shells, of twelve or more atoms, lie, as a root mean square, over a tenth of the shortest bond from their places in either grain. A hole's radius is the distance from its middle to the nearest nucleus. Counts are for one boundary.", "excess_volume_A3_per_A2": 0.15, "repeat_in_coincidence_cells": 2, "repeat's_area_A2": 120.0, "the_boundary's_plane_is": "a mirror", "disturbed_atoms_per_nm2": 25.0, "net_bonds_missing_per_nm2": 5.8, "bonds_cut_in_separation_per_nm2": 59.2, "shortest_distances_A": {"bicrystal": {"Mo–Mo": 2.4}, "bulk": {"Mo–Mo": 2.73}}, "roomiest_hole's_radius_A": {"bicrystal": 2.22, "bulk": 1.76}}, "r²SCAN_sites": {"about": "The 12 most disturbed of the boundary's unlike sites, and then the bulk's.", "columns": ["element", "height_over_the_boundary_A", "in_each_repeat", "bonds", "shortest_bond_A", "mean_bond_A", "voronoi_volume_A3", "bader_charge_e"], "rows": [["Mo", 0.0, 1, 13, 2.49, 3.02, 17.0, 0.0], ["Mo", 0.0, 1, 13, 2.49, 3.02, 17.0, -0.01], ["Mo", 0.0, 1, 12, 2.64, 2.79, 14.9, -0.05], ["Mo", 1.2, 2, 13, 2.4, 2.94, 15.9, -0.04], ["Mo", 0.0, 1, 15, 2.49, 3.08, 17.9, 0.07], ["Mo", 0.0, 1, 15, 2.49, 3.08, 17.9, 0.07], ["Mo", 2.49, 2, 13, 2.58, 2.91, 16.0, -0.05], ["Mo", 2.5, 2, 13, 2.58, 2.91, 16.0, -0.05], ["Mo", 1.47, 2, 13, 2.64, 2.84, 15.1, -0.05], ["Mo", 1.47, 2, 13, 2.63, 2.84, 15.1, -0.05], ["Mo", 1.68, 2, 15, 2.77, 3.06, 18.3, 0.13], ["Mo", 0.0, 1, 12, 2.62, 2.78, 14.6, -0.08], ["Mo", "bulk", null, 14, 2.73, 2.91, 15.6, 0.0]]}, "r²SCAN_other_forms": [{"repeat_in_coincidence_cells": 1, "boundary_energy_J_m2": 1.656, "excess_volume_A3_per_A2": 0.18}, {"repeat_in_coincidence_cells": 2, "boundary_energy_J_m2": 1.668, "excess_volume_A3_per_A2": 0.14}], "r²SCAN_structure": {"about": "The relaxed bicrystal, in Cartesian Å. One boundary lies at z = 12.66, and the other at about 0.", "cell": [[8.912, 0.0, 0.0], [-2.228, 13.46, 0.0], [0.0, 0.0, 25.329]], "atoms": ["Mo 5.71 11.78 0.00", "Mo 5.57 2.91 0.00", "Mo 4.27 0.57 0.00", "Mo 6.86 0.57 0.00", "Mo 1.12 7.32 0.00", "Mo 0.97 11.78 0.00", "Mo 3.34 9.60 0.00", "Mo 5.56 7.31 0.00", "Mo -1.12 9.54 0.00", "Mo 3.34 5.10 0.00", "Mo 7.80 5.10 0.00", "Mo 1.12 2.95 0.00", "Mo 1.12 0.59 1.20", "Mo 7.81 2.83 1.47", "Mo 3.33 2.83 1.47", "Mo 5.57 5.04 1.56", "Mo 1.12 5.05 1.56", "Mo 3.34 7.25 1.59", "Mo -1.11 7.25 1.59", "Mo 1.13 9.47 1.64", "Mo 5.56 9.47 1.64", "Mo 3.34 11.81 1.68", "Mo -1.11 11.60 1.98", "Mo 7.77 0.39 2.49", "Mo 3.37 0.39 2.50", "Mo 5.57 2.62 2.91", "Mo 1.12 2.67 2.97", "Mo 7.80 4.89 3.10", "Mo 3.34 4.89 3.11", "Mo 5.56 7.11 3.17", "Mo 1.12 7.12 3.17", "Mo 3.34 9.35 3.23", "Mo -1.11 9.30 3.28", "Mo 5.56 11.48 3.51", "Mo 1.12 11.48 3.52", "Mo 5.57 0.24 3.98", "Mo 1.12 0.24 4.07", "Mo 7.79 2.48 4.45", "Mo 3.35 2.48 4.46", "Mo 5.57 4.69 4.64", "Mo 1.12 4.70 4.66", "Mo 3.35 6.93 4.75", "Mo -1.12 6.92 4.76", "Mo 5.57 9.14 4.86", "Mo 1.12 9.14 4.87", "Mo 3.34 11.33 5.09", "Mo -1.11 11.33 5.13", "Mo 7.79 0.08 5.54", "Mo 3.35 0.08 5.57", "Mo 5.57 2.31 5.99", "Mo 1.12 2.31 6.00", "Mo 7.79 4.51 6.21", "Mo 3.34 4.51 6.22", "Mo 5.57 6.73 6.33", "Mo 1.12 6.73 6.34", "Mo 3.34 8.95 6.44", "Mo -1.11 8.95 6.45", "Mo 5.57 11.15 6.66", "Mo 1.12 11.15 6.68", "Mo 3.33 13.38 7.10", "Mo -1.11 13.38 7.12", "Mo 7.80 2.13 7.53", "Mo 3.34 2.13 7.57", "Mo 5.57 4.32 7.79", "Mo 1.12 4.32 7.80", "Mo 7.80 6.54 7.91", "Mo 3.34 6.53 7.91", "Mo 5.57 8.76 8.00", "Mo 1.12 8.77 8.02", "Mo 3.34 10.98 8.20", "Mo -1.11 10.98 8.21", "Mo 5.57 13.22 8.59", "Mo 1.12 13.22 8.69", "Mo 5.56 1.98 9.15", "Mo 1.12 1.98 9.15", "Mo 7.80 4.16 9.39", "Mo 3.34 4.11 9.43", "Mo 5.56 6.35 9.49", "Mo 1.12 6.35 9.50", "Mo 3.34 8.57 9.56", "Mo -1.11 8.57 9.56", "Mo 5.57 10.79 9.69", "Mo 1.12 10.84 9.76", "Mo 3.31 13.07 10.16", "Mo -1.09 13.07 10.17", "Mo 7.80 1.86 10.69", "Mo 3.34 1.65 10.99", "Mo 5.55 3.99 11.03", "Mo 1.13 3.99 11.03", "Mo 7.80 6.21 11.08", "Mo 3.34 6.21 11.08", "Mo 5.57 8.41 11.10", "Mo 1.11 8.42 11.11", "Mo 3.36 10.63 11.19", "Mo -1.13 10.63 11.20", "Mo 5.57 12.87 11.46", "Mo 2.41 12.89 12.66", "Mo -0.18 12.89 12.66", "Mo 5.56 6.14 12.66", "Mo 5.71 1.68 12.66", "Mo 3.34 3.86 12.66", "Mo 1.12 6.15 12.66", "Mo 7.80 3.92 12.66", "Mo 3.35 8.36 12.66", "Mo -1.12 8.36 12.66", "Mo 5.57 10.51 12.66", "Mo 0.98 1.68 12.66", "Mo 1.12 10.55 12.66", "Mo 5.57 12.87 13.86", "Mo -1.13 10.63 14.13", "Mo 3.36 10.63 14.13", "Mo 1.11 8.42 14.22", "Mo 5.57 8.41 14.23", "Mo 3.34 6.21 14.25", "Mo 7.80 6.21 14.25", "Mo 1.13 3.99 14.30", "Mo 5.55 3.99 14.30", "Mo 3.34 1.65 14.34", "Mo 7.80 1.86 14.64", "Mo -1.09 13.07 15.16", "Mo 3.31 13.07 15.17", "Mo 1.12 10.84 15.57", "Mo 5.57 10.79 15.64", "Mo -1.11 8.57 15.77", "Mo 3.34 8.57 15.77", "Mo 1.12 6.35 15.83", "Mo 5.56 6.35 15.84", "Mo 3.34 4.11 15.90", "Mo 7.80 4.16 15.94", "Mo 1.12 1.98 16.18", "Mo 5.56 1.98 16.18", "Mo 1.12 13.22 16.64", "Mo 5.57 13.22 16.74", "Mo -1.11 10.98 17.12", "Mo 3.34 10.98 17.13", "Mo 1.12 8.77 17.31", "Mo 5.57 8.76 17.33", "Mo 3.34 6.53 17.42", "Mo 7.80 6.54 17.42", "Mo 1.12 4.32 17.52", "Mo 5.57 4.32 17.54", "Mo 3.34 2.13 17.76", "Mo 7.80 2.13 17.80", "Mo -1.11 13.38 18.21", "Mo 3.33 13.38 18.23", "Mo 1.12 11.15 18.65", "Mo 5.57 11.15 18.67", "Mo -1.11 8.95 18.88", "Mo 3.34 8.95 18.89", "Mo 1.12 6.73 18.99", "Mo 5.57 6.73 19.00", "Mo 3.34 4.51 19.11", "Mo 7.79 4.51 19.12", "Mo 1.12 2.31 19.33", "Mo 5.57 2.31 19.34", "Mo 3.35 0.08 19.76", "Mo 7.79 0.08 19.78", "Mo -1.11 11.33 20.20", "Mo 3.34 11.33 20.24", "Mo 1.12 9.14 20.46", "Mo 5.57 9.14 20.47", "Mo -1.12 6.92 20.57", "Mo 3.35 6.93 20.58", "Mo 1.12 4.70 20.66", "Mo 5.57 4.69 20.69", "Mo 3.35 2.48 20.86", "Mo 7.79 2.48 20.88", "Mo 1.12 0.24 21.26", "Mo 5.57 0.24 21.35", "Mo 1.12 11.48 21.81", "Mo 5.56 11.48 21.82", "Mo -1.11 9.30 22.05", "Mo 3.34 9.35 22.10", "Mo 1.12 7.12 22.15", "Mo 5.56 7.11 22.16", "Mo 3.34 4.89 22.22", "Mo 7.80 4.89 22.22", "Mo 1.12 2.67 22.36", "Mo 5.57 2.62 22.42", "Mo 3.37 0.39 22.83", "Mo 7.77 0.39 22.83", "Mo -1.11 11.60 23.35", "Mo 3.34 11.81 23.65", "Mo 1.13 9.47 23.69", "Mo 5.56 9.47 23.69", "Mo -1.11 7.25 23.74", "Mo 3.34 7.25 23.74", "Mo 1.12 5.05 23.77", "Mo 5.57 5.04 23.77", "Mo 3.33 2.83 23.86", "Mo 7.81 2.83 23.86", "Mo 1.12 0.59 24.13"]}, "notes_on_the_results": {"doubts": ["The grains are distorted even in their middles (an atom's neighbours lie up to 0.16 Å from their places), so the two boundaries interact. ", "Its other forms may differ from it only in their grains' thickness."]}, "run_times": ["search for the boundary's low forms, on the learned potential NEP89 (in LAMMPS) and the learned potential PET-MAD, 2 runs: 493 to 1,005 s each on 16 vCPUs (AMD EPYC).", "r²SCAN relaxation of the bulk, in our DFT code (1 atoms): 12 s on 16 vCPUs (AMD EPYC).", "r²SCAN relaxation of one form of the boundary, with single points of it and of the perfect crystal, in our DFT code, 2 runs (192 to 194 atoms): 582 to 856 s each on 32 vCPUs (AMD EPYC).", "r²SCAN relaxation of one form of the boundary, with single points of it and of the perfect crystal, in our DFT code, 4 runs (96 to 98 atoms): 418 to 809 s each on 16 vCPUs (AMD EPYC).", "r²SCAN single points of the bicrystal and the perfect crystal, in our DFT code, 2 runs (192 to 194 atoms): 1,260 to 2,769 s each on 32 vCPUs (AMD EPYC).", "search for the weakest cut, on the learned potential PET-MAD (192 atoms): 145 s on 16 vCPUs (Intel Xeon).", "r²SCAN relaxation and single point of the cleaved cell, in our DFT code, 2 runs (192 atoms): 3,353 to 3,650 s each on 32 vCPUs (AMD EPYC).", "PBEsol relaxation of the bulk, in our DFT code (1 atoms): 13 s on 16 vCPUs (AMD EPYC).", "PBEsol single points of the bicrystal and the perfect crystal, in our DFT code (192 atoms): 680 s on 32 vCPUs (AMD EPYC).", "PBEsol single point of the cleaved cell, in our DFT code (192 atoms): 1,350 s on 32 vCPUs (AMD EPYC).", "RPBE relaxation of the bulk, in our DFT code (1 atoms): 13 s on 16 vCPUs (AMD EPYC).", "RPBE single points of the bicrystal and the perfect crystal, in our DFT code (192 atoms): 673 s on 32 vCPUs (AMD EPYC).", "RPBE single point of the cleaved cell, in our DFT code (192 atoms): 1,318 s on 32 vCPUs (AMD EPYC).", "r²SCAN single points of the bicrystal and the perfect crystal, in our DFT code (96 atoms): 1,802 s on 16 vCPUs (AMD EPYC)."]}